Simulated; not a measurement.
{"formula": "C13H14Br2", "space_group": "P-1", "property": "electric field gradients and quadrupole couplings", "method": {"name": "r²SCAN+rVV10", "program": "dft", "known_error": "In our tests on 74 crystals, 83 quadrupole couplings of various elements lay typically 10% from the measured ones, and within 25% four times in five, though small ones can be far off."}, "notes": ["The gradients are for atoms at rest. Vzz is the tensor's principal value of largest size. A coupling is the size of eQVzz/h, for the isotope's tabulated quadrupole moment Q (Stone, IAEA, INDC(NDS)-0833, 2021). A site's number counts its element's sites in the structure's order.", "Our tests had no ²H. Where water or a CH₃, NH₃ or NH₄ group turns, a measured coupling is an average, and can be far smaller.", "The remaining notes are on the crystal's structure and ground state.", "In a crystal of molecules, the gap in r²SCAN+rVV10 was typically 35 to 45% narrower than by G₀W₀ in our tests."], "structure": {"cell": {"a": 7.323, "b": 9.306, "c": 9.867, "alpha": 111.29, "beta": 96.14, "gamma": 100.04}, "sites": [["C", "2i", 0.0313, 0.2507, 0.0564], ["C", "2i", 0.0633, 0.6518, 0.8309], ["C", "2i", 0.1345, 0.4153, 0.1681], ["C", "2i", 0.1862, 0.6819, 0.7306], ["C", "2i", 0.1863, 0.6594, 0.5723], ["C", "2i", 0.2446, 0.6042, 0.8288], ["C", "2i", 0.259, 0.985, 0.7341], ["C", "2i", 0.2689, 0.8165, 0.6971], ["C", "2i", 0.3095, 0.4583, 0.8142], ["C", "2i", 0.3725, 0.0311, 0.2919], ["C", "2i", 0.3832, 0.0104, 0.1347], ["C", "2i", 0.4104, 0.6171, 0.9361], ["C", "2i", 0.4437, 0.9385, 0.7489], ["H", "2i", -0.0092, 0.2355, 0.9421], ["H", "2i", 0.0692, 0.1495, 0.0722], ["H", "2i", 0.0551, 0.6473, 0.5022], ["H", "2i", 0.1598, 0.5087, 0.1267], ["H", "2i", 0.2449, 0.4233, 0.2547], ["H", "2i", 0.2251, 0.372, 0.8461], ["H", "2i", 0.2129, 0.0476, 0.836], ["H", "2i", 0.2241, 0.0211, 0.6434], ["H", "2i", 0.2829, 0.5923, 0.5166], ["H", "2i", 0.3413, 0.0988, 0.0987], ["H", "2i", 0.3483, 0.8904, 0.0519], ["H", "2i", 0.3939, 0.6357, 0.0486], ["H", "2i", 0.3826, 0.4084, 0.7244], ["H", "2i", 0.4503, 0.3303, 0.0744], ["Br", "2i", 0.2786, 0.2092, 0.4114], ["Br", "2i", 0.2917, 0.8465, 0.3357]], "relaxed_in": "r²SCAN+rVV10", "starting_structure": "a measured one from the Crystallography Open Database"}, "values": {"sites": {"C1": {"Vzz_1e21_V_per_m2": 1.85, "asymmetry": 0.23}, "C2": {"Vzz_1e21_V_per_m2": 2.86, "asymmetry": 0.07}, "C3": {"Vzz_1e21_V_per_m2": 1.78, "asymmetry": 0.03}, "C4": {"Vzz_1e21_V_per_m2": 2.87, "asymmetry": 0.08}, "C5": {"Vzz_1e21_V_per_m2": 1.73, "asymmetry": 0.11}, "C6": {"Vzz_1e21_V_per_m2": 2.87, "asymmetry": 0.09}, "C7": {"Vzz_1e21_V_per_m2": 1.86, "asymmetry": 0.25}, "C8": {"Vzz_1e21_V_per_m2": 2.92, "asymmetry": 0.28}, "C9": {"Vzz_1e21_V_per_m2": 1.81, "asymmetry": 0.12}, "C10": {"Vzz_1e21_V_per_m2": -5.47, "asymmetry": 0.37}, "C11": {"Vzz_1e21_V_per_m2": 1.9, "asymmetry": 0.41}, "C12": {"Vzz_1e21_V_per_m2": 1.79, "asymmetry": 0.08}, "C13": {"Vzz_1e21_V_per_m2": 2.87, "asymmetry": 0.52}, "H1": {"Vzz_1e21_V_per_m2": 2.87, "asymmetry": 0.06, "isotope": "2H", "quadrupole_coupling_size_MHz": 0.198, "highest_NQR_line_MHz": 0.152}, "H2": {"Vzz_1e21_V_per_m2": 2.92, "asymmetry": 0.06, "isotope": "2H", "quadrupole_coupling_size_MHz": 0.202, "highest_NQR_line_MHz": 0.154}, "H3": {"Vzz_1e21_V_per_m2": 2.89, "asymmetry": 0.06, "isotope": "2H", "quadrupole_coupling_size_MHz": 0.2, "highest_NQR_line_MHz": 0.152}, "H4": {"Vzz_1e21_V_per_m2": 2.92, "asymmetry": 0.07, "isotope": "2H", "quadrupole_coupling_size_MHz": 0.201, "highest_NQR_line_MHz": 0.154}, "H5": {"Vzz_1e21_V_per_m2": 2.91, "asymmetry": 0.05, "isotope": "2H", "quadrupole_coupling_size_MHz": 0.201, "highest_NQR_line_MHz": 0.154}, "H6": {"Vzz_1e21_V_per_m2": 2.92, "asymmetry": 0.07, "isotope": "2H", "quadrupole_coupling_size_MHz": 0.202, "highest_NQR_line_MHz": 0.155}, "H7": {"Vzz_1e21_V_per_m2": 2.9, "asymmetry": 0.06, "isotope": "2H", "quadrupole_coupling_size_MHz": 0.201, "highest_NQR_line_MHz": 0.153}, "H8": {"Vzz_1e21_V_per_m2": 2.85, "asymmetry": 0.06, "isotope": "2H", "quadrupole_coupling_size_MHz": 0.197, "highest_NQR_line_MHz": 0.151}, "H9": {"Vzz_1e21_V_per_m2": 2.89, "asymmetry": 0.06, "isotope": "2H", "quadrupole_coupling_size_MHz": 0.2, "highest_NQR_line_MHz": 0.153}, "H10": {"Vzz_1e21_V_per_m2": 2.9, "asymmetry": 0.05, "isotope": "2H", "quadrupole_coupling_size_MHz": 0.201, "highest_NQR_line_MHz": 0.153}, "H11": {"Vzz_1e21_V_per_m2": 2.83, "asymmetry": 0.06, "isotope": "2H", "quadrupole_coupling_size_MHz": 0.196, "highest_NQR_line_MHz": 0.15}, "H12": {"Vzz_1e21_V_per_m2": 2.9, "asymmetry": 0.07, "isotope": "2H", "quadrupole_coupling_size_MHz": 0.2, "highest_NQR_line_MHz": 0.154}, "H13": {"Vzz_1e21_V_per_m2": 2.89, "asymmetry": 0.06, "isotope": "2H", "quadrupole_coupling_size_MHz": 0.2, "highest_NQR_line_MHz": 0.153}, "H14": {"Vzz_1e21_V_per_m2": 2.92, "asymmetry": 0.06, "isotope": "2H", "quadrupole_coupling_size_MHz": 0.202, "highest_NQR_line_MHz": 0.154}, "Br1": {"Vzz_1e21_V_per_m2": 77.5, "asymmetry": 0.04, "Vzz_axis": "towards a neighbouring C", "isotope": "79Br", "quadrupole_coupling_size_MHz": 579, "highest_NQR_line_MHz": 289}, "Br2": {"Vzz_1e21_V_per_m2": 78.2, "asymmetry": 0.02, "Vzz_axis": "towards a neighbouring C", "isotope": "79Br", "quadrupole_coupling_size_MHz": 584, "highest_NQR_line_MHz": 292}}}, "ground_state": {"method": "r²SCAN+rVV10", "program": "dft", "energy_above_hull_meV_per_atom": 352, "magnetic_order": "none"}, "notes_on_the_results": {"notes": ["By Löwdin's projections, Br1's p orbital along the axis of Vzz holds 1.19 electrons, and the two across it 1.95 each on average; Br2's p orbital along the axis of Vzz holds 1.19 electrons, and the two across it 1.95 each on average. These counts move charge from anions to cations, so they compare only between sites with like neighbours, and to about 0.03 electron. In our tests such counts followed large changes of a gradient, but not always those of about 10%.", "The remaining notes are on the crystal's structure and ground state.", "Its volume ends 6% smaller than in the measured structure from which it began. The calculation leaves out thermal and zero-point expansion."]}, "run_times": {"this_property": ["r²SCAN+rVV10 single point with electric field gradients (58 atoms, 80 k-points): 20 s on 16 vCPUs (Intel Xeon).", "r²SCAN+rVV10 single point (58 atoms, 80 k-points): 49 s on 16 vCPUs (Intel Xeon).", "Together these used 18 vCPU-minutes."]}}